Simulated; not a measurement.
{"material": "amorphous Ta₂O₅", "defect": "Ni in place of Ta", "method": "These results are calculated by density functional theory, in the hybrid HSE06 unless a key names another functional. The film is modelled by 6 periodic cells, with no surface, which were chosen from 8 for a low energy and a wide gap. First the learned potential PET-MAD-S 1.6 quenched them from the melt at about 70 K/ps, with springs to keep hot anions from pairing. r²SCAN then aged each by keeping whichever of over 100 local disturbances lowered it, and r²SCAN+rVV10 relaxed it to zero stress. Plain r²SCAN then relaxed its atoms once more. Each site is a random Ta atom of a cell. The film only relaxes about the defect, and isn't melted or annealed with it, so an impurity that was there during growth may be bonded otherwise. Our plane-wave PAW DFT code relaxed each charge at fixed volume and spin, first in r²SCAN (500 eV) from distorted starts and from the neighbouring charges' structures, and then in HSE06 (450 eV) from the best of those, at Γ. Spin–orbit coupling and zero-point motion are left out. Charged cells have Kumagai and Oba's correction, and vertical levels that of Gake et al., both in our own code, with the film's dielectric constants from perturbation theory in r²SCAN, at Γ in one to three of its cells.", "known_error": "In our tests, mostly on vacancies, H and main-group guests in oxides and nitrides, a site's thermodynamic level in HSE06 moved by 0.05 eV in VASP at the same structures (root mean square), by 0.2 in a cell four times as large, and by 0.2 with 60% more starts, which moved a mean of six sites by 0.1. Most hardly moved, and a few by 1 eV or more. Those starts moved HSE06's vertical levels by 0.4 eV, and formation energies in both HSE06 and r²SCAN by 0.2, apart from two sites in Si₃N₄. Where we compared them, HSE06's gaps of such cells lay from about 1.5 eV under measured ones (SiO₂ and AlN) to about 1 over (Nb₂O₅), so whether a level near an edge is in a real film's gap isn't settled.", "check_against_measurements": "In HSE06, eleven vertical levels in amorphous oxides were 0.9 eV from measured absorption, photoemission and detrapping energies (root mean square), which misses our bar of 0.6, though an absorption also has the attraction that these leave out. The error in a change was 1.2 eV, against 2.1 for predicting none. HSE06's thermodynamic levels in two silicate glasses failed against redox potentials in melts: under 80% of pairs were in order, and changes were worse than predicting none. A melt compensates each charge and these cells don't, and the errors follow the defect's charge, by about 1 eV for each unit.", "definitions": "A level is the Fermi level at which two relaxed charges are equal in energy, whatever barrier lies between them. A vertical level keeps the atoms of its first charge, and has no attraction between electron and hole. Each method's edges are its own highest filled and lowest empty levels of the same cell with nothing added. They can be tail states, and they and the film's own traps can lie on the miscoordinated atoms that a fast quench leaves. U is the level at which a charge gains an electron less that at which it loses one. It is given only at sites where every carrier is on or beside the defect, and the spin on the Ni changes in both steps with no bond between anions made or broken, so its mean needn't be the difference of the mean levels. A carrier counts as spread if under about half of it lies in a sphere of 15 atoms' volume. So small a cell can't hold a shallow, hydrogen-like state. A state with no unpaired electron is spin-restricted. Each method has its own state of each charge, which is the lowest that it found, except that one with a spread carrier has to be 0.7 eV lower to count, and one with a carrier trapped elsewhere 0.5 eV. Charges that weren't tried can be lower, as the film itself can trap further carriers. A bond is any contact within 0.45 Å of the covalent radii's sum that no third atom bridges at over 80°. Formation energies have the Fermi level at the method's own valence edge, and exchange atoms with fcc Ni and bcc Ta. They leave out what the glass itself gained, where undoing the defect shows a gain. If the Ni held all the change, its formal valence would be the charge plus 5. An atom's spin or share is that in its Voronoi cell.", "charges_tried": ["0", "−1", "−2", "−3", "−4"], "site": "6 of 6", "place_angstrom": [11.39, 1.3, 5.82], "bonds_of_the_Ta_that_was_there_in_r2scan": "O at 1.92, O at 1.94, O at 1.97, O at 2.05, O at 2.12, O at 2.13, O at 2.13 Å", "the_host_cells_atoms_by_number_of_bonds_in_r2scan": {"O": {"2": 54, "3": 21}, "Ta": {"4": 1, "5": 9, "6": 18, "7": 2}}, "structure_before_relaxing_made_from_the_r2scan_host": {"lattice_angstrom": [[11.771, -0.259, -0.158], [-0.258, 11.714, 0.072], [-0.147, 0.063, 10.835]], "positions_angstrom": {"O1": [6.88, 5.65, 2.78], "O2": [3.8, 0.93, 8.19], "O3": [10.75, 1.14, 3.87], "O4": [6.19, 8.53, 7.12], "O5": [8.62, 11.17, 3.33], "O6": [0.07, 5.25, 7.31], "O7": [11.25, 5.93, 4.68], "O8": [5.7, 2.17, 9.89], "O9": [7.59, 6.25, 7.73], "O10": [4.79, 5.9, 7.98], "O11": [0.36, 3.97, 9.86], "O12": [8.88, 4.71, 0.42], "O13": [8.34, 9.63, 6.53], "O14": [4.68, 4.22, 3.54], "O15": [10.03, 8.7, 3.91], "O16": [6.92, 3.32, 1.42], "O17": [3.72, 3.0, 0.75], "O18": [0.02, 7.33, 10.18], "O19": [7.99, 8.76, 2.0], "O20": [2.47, 4.02, 6.28], "O21": [2.38, 10.32, 9.46], "O22": [5.54, 10.63, 3.24], "O23": [1.29, 1.76, 7.26], "O24": [2.24, 11.01, 6.67], "O25": [1.93, 5.25, 3.95], "O26": [4.18, 1.75, 5.39], "O27": [5.2, 10.63, 8.81], "O28": [0.22, 9.36, 5.98], "O29": [8.71, 3.28, 3.51], "O30": [5.91, 9.42, 0.52], "O31": [2.63, 3.12, 8.89], "O32": [11.24, 0.87, 9.79], "O33": [4.19, 6.58, 5.5], "O34": [7.0, 7.18, 4.82], "O35": [10.67, 11.43, 1.7], "O36": [6.95, 1.12, 4.34], "O37": [3.32, 9.97, 1.47], "O38": [2.08, 2.46, 3.25], "O39": [4.24, 0.28, 0.14], "O40": [1.94, 1.11, 10.06], "O41": [7.75, 3.27, 7.35], "O42": [1.88, 0.48, 1.67], "O43": [-0.07, 3.37, 5.35], "O44": [5.27, 11.01, 6.23], "O45": [9.28, 1.61, 5.73], "O46": [8.77, 1.92, 9.84], "O47": [9.37, 9.86, 0.3], "O48": [9.12, 7.62, 10.1], "O49": [10.74, 8.2, 1.55], "O50": [4.25, 6.86, 3.08], "O51": [7.81, 0.35, 7.66], "O52": [9.7, 5.87, 2.59], "O53": [6.9, 6.97, 10.6], "O54": [10.74, 9.3, 8.57], "O55": [1.86, 6.74, 6.01], "O56": [1.03, 7.52, 3.08], "O57": [8.87, 1.57, 1.63], "O58": [0.51, 10.06, 0.28], "O59": [6.21, 4.84, 5.71], "O60": [0.43, 10.75, 3.52], "O61": [9.99, 5.4, 8.98], "O62": [2.64, 8.86, 4.65], "O63": [4.86, 3.24, 7.58], "O64": [4.79, 1.31, 2.74], "O65": [1.16, 0.84, 4.98], "O66": [9.68, 7.58, 6.49], "O67": [11.65, 2.16, 1.5], "O68": [6.76, 0.35, 0.83], "O69": [10.55, 11.29, 6.5], "O70": [6.91, 4.48, 9.39], "O71": [3.49, 8.67, 7.61], "O72": [2.02, 6.32, 8.67], "O73": [3.15, 11.3, 4.21], "O74": [10.78, 2.15, 7.67], "O75": [7.52, 9.66, 9.23], "Ta76": [7.51, 8.73, 10.9], "Ta77": [8.28, 4.61, 2.24], "Ta78": [7.33, 2.0, 0.21], "Ta79": [5.55, 5.86, 4.2], "Ta80": [9.51, 9.79, 2.37], "Ta81": [8.82, 1.89, 7.7], "Ta82": [6.67, 10.31, 7.66], "Ta83": [0.74, 2.27, 9.05], "Ta84": [7.74, 7.66, 6.42], "Ta85": [3.79, 2.84, 2.63], "Ta86": [1.61, 10.39, 4.97], "Ta87": [8.26, 5.8, 9.72], "Ta88": [5.14, 0.19, 4.53], "Ta89": [2.67, 7.04, 4.08], "Ta90": [10.46, 1.18, 0.57], "Ta91": [0.7, 1.01, 3.05], "Ta92": [3.27, 2.45, 6.86], "Ta93": [0.82, 4.99, 5.5], "Ta94": [3.26, 6.86, 7.36], "Ta95": [0.15, 5.69, 9.08], "Ta96": [8.71, 1.35, 3.82], "Ta97": [3.45, 10.6, 8.03], "Ta98": [10.39, 9.36, 6.75], "Ta99": [3.81, 2.0, 9.96], "Ta100": [5.1, 10.8, 1.44], "Ta101": [10.8, 8.6, 10.43], "Ta102": [10.94, 7.14, 3.25], "Ta103": [6.14, 4.61, 7.6], "Ta104": [2.13, 10.98, 0.42], "Ni105": [11.39, 1.3, 5.82]}}, "gap_in_hse06_ev": 4.88, "gap_in_r2scan_ev": 3.79, "levels": [{"charges": "0/−1", "above_valence_edge_in_hse06_ev": 1.4, "below_conduction_edge_in_hse06_ev": 3.48, "above_valence_edge_in_r2scan_ev": 0.82, "notes_on_hse06": ["Here the spin changes on the atoms beside the Ni, and hardly on the Ni itself."]}, {"charges": "−1/−2", "above_valence_edge_in_hse06_ev": 2.59, "below_conduction_edge_in_hse06_ev": 2.29, "above_valence_edge_in_r2scan_ev": 1.13}, {"charges": "−2/−3", "above_valence_edge_in_hse06_ev": 1.91, "below_conduction_edge_in_hse06_ev": 2.97, "above_valence_edge_in_r2scan_ev": 1.72}, {"charges": "−3/−4", "above_valence_edge_in_hse06_ev": 4.33, "below_conduction_edge_in_hse06_ev": 0.55, "above_valence_edge_in_r2scan_ev": 3.23}, {"charges": "−1/−3", "above_valence_edge_in_hse06_ev": 2.25, "below_conduction_edge_in_hse06_ev": 2.63, "above_valence_edge_in_r2scan_ev": 1.42}], "vertical_levels": [{"from_charge": "0", "to_charge": "−1", "above_valence_edge_in_hse06_ev": 3.08, "below_conduction_edge_in_hse06_ev": 1.79}, {"from_charge": "−1", "to_charge": "0", "above_valence_edge_in_hse06_ev": 0.13, "below_conduction_edge_in_hse06_ev": 4.74}, {"from_charge": "−2", "to_charge": "−3", "above_valence_edge_in_hse06_ev": 3.34, "below_conduction_edge_in_hse06_ev": 1.54}, {"from_charge": "−4", "to_charge": "−3", "above_valence_edge_in_hse06_ev": 2.57, "below_conduction_edge_in_hse06_ev": 2.31}], "u_by_charge_in_hse06_ev": {"−3": 2.42}, "states_in_hse06": [{"charge": "0", "unpaired_electrons": 1, "carriers": "on or beside the defect", "lowest_of_the_charges_tried_at_fermi_levels": "below 1.40 eV", "formation_energy_in_r2scan_ev": 9.97, "bonds_of_the_added_Ni": "O at 1.98, O at 2.00, O at 2.02, O at 2.05, O at 2.19, O at 2.19 Å", "new_bonds_between_anions": ["O3–O43 at 1.30 Å"], "atoms_with_most_spin": [{"atom": "Ni105", "spin": 1.72}, {"atom": "O3", "spin": -0.49, "from_the_added_atom_angstrom": 2.9, "bonds": "O at 1.30, Ta at 2.29, Ta at 2.36 Å"}, {"atom": "O43", "spin": -0.43, "from_the_added_atom_angstrom": 2.1, "bonds": "O at 1.30, Ni at 2.05, Ta at 2.14 Å"}], "other_minima": [{"uncorrected_energy_over_this_in_hse06_ev": 0.33, "unpaired_electrons": 1}, {"uncorrected_energy_over_this_in_hse06_ev": 0.29, "unpaired_electrons": 3}], "unpaired_electrons_tried_in_either_method": [1, 3, 5], "starts": {"HSE06": 7, "r²SCAN": 41}, "largest_force_ev_per_angstrom": 0.029, "relaxed_positions_of_atoms_that_moved_over_0.15_angstrom": {"O1": [7.05, 5.66, 2.87], "O3": [11.84, 3.2, 4.0], "O4": [6.24, 8.55, 7.39], "O5": [8.61, 10.89, 3.7], "O13": [8.19, 9.77, 6.65], "O14": [4.79, 4.45, 3.46], "O15": [9.86, 8.38, 3.85], "O17": [3.95, 3.12, 0.66], "O18": [0.23, 7.27, 10.22], "O19": [8.31, 9.02, 1.68], "O20": [2.35, 3.91, 6.18], "O21": [2.27, 10.46, 9.42], "O22": [5.3, 10.61, 3.22], "O25": [2.1, 5.37, 3.96], "O26": [4.06, 1.65, 5.5], "O27": [5.06, 10.6, 8.9], "O28": [-0.12, 9.92, 6.04], "O29": [8.74, 3.11, 3.37], "O30": [5.74, 9.15, 0.63], "O34": [6.96, 7.42, 4.84], "O35": [10.46, 12.07, 2.7], "O36": [6.87, 0.96, 4.34], "O37": [3.16, 9.94, 1.4], "O38": [2.24, 2.79, 3.01], "O39": [4.14, 0.3, 0.27], "O40": [1.92, 1.22, 10.2], "O41": [7.86, 3.14, 7.11], "O42": [1.61, 0.4, 1.82], "O44": [5.1, 10.98, 6.29], "O45": [9.44, 1.49, 5.36], "O46": [8.77, 1.7, 10.14], "O47": [9.93, 10.71, 0.75], "O48": [9.11, 7.79, 10.14], "O50": [4.32, 7.11, 3.09], "O51": [7.68, 0.42, 7.7], "O52": [9.87, 5.65, 2.5], "O54": [10.81, 9.36, 8.74], "O57": [8.61, 1.24, 1.71], "O59": [6.28, 4.99, 5.63], "O60": [0.02, 10.21, 3.43], "O61": [10.08, 5.57, 8.99], "O62": [2.31, 8.94, 4.68], "O64": [4.81, 1.49, 2.93], "O65": [0.78, 0.81, 4.66], "O66": [9.62, 7.84, 6.66], "O67": [11.47, 2.23, 1.36], "O68": [6.59, 0.16, 0.78], "O69": [10.05, 11.57, 7.13], "O70": [7.09, 4.42, 9.23], "O73": [2.96, 11.35, 4.13], "O74": [10.7, 2.29, 7.81], "O75": [7.52, 9.9, 9.47], "Ta78": [7.27, 1.82, 0.23], "Ta79": [5.65, 6.09, 4.18], "Ta80": [9.92, 9.97, 2.63], "Ta81": [8.98, 1.69, 7.21], "Ta82": [6.58, 10.4, 7.85], "Ta85": [4.01, 3.06, 2.53], "Ta86": [1.32, 10.53, 4.82], "Ta88": [4.94, 0.16, 4.56], "Ta89": [2.68, 7.18, 4.04], "Ta90": [10.28, 0.89, 0.61], "Ta91": [0.73, 1.58, 2.89], "Ta93": [0.92, 5.13, 5.46], "Ta96": [8.55, 1.08, 3.69], "Ta98": [10.2, 9.69, 7.01], "Ta100": [4.98, 10.63, 1.41], "Ta101": [10.93, 8.44, 10.43], "Ta102": [10.93, 7.05, 3.12], "Ta103": [6.29, 4.53, 7.47], "Ni105": [11.48, 1.17, 6.1]}}, {"charge": "−1", "unpaired_electrons": 2, "carriers": "on or beside the defect", "lowest_of_the_charges_tried_at_fermi_levels": "above 1.40 eV and below 2.25 eV", "formation_energy_in_r2scan_ev": 10.79, "correction_included_in_hse06_ev": 0.17, "bonds_of_the_added_Ni": "O at 1.98, O at 1.99, O at 2.03, O at 2.05, O at 2.19, O at 2.21 Å", "new_bonds_between_anions": ["O3–O43 at 1.43 Å"], "atoms_with_most_spin": [{"atom": "Ni105", "spin": 1.73}], "other_minima": [{"uncorrected_energy_over_this_in_hse06_ev": 1.41, "unpaired_electrons": 0}], "unpaired_electrons_tried_in_either_method": [0, 2, 4], "starts": {"HSE06": 3, "r²SCAN": 37}, "largest_force_ev_per_angstrom": 0.021, "relaxed_positions_of_atoms_that_moved_over_0.15_angstrom": {"O1": [7.06, 5.68, 2.87], "O3": [11.9, 3.21, 3.96], "O4": [6.24, 8.56, 7.38], "O5": [8.62, 10.9, 3.71], "O13": [8.19, 9.8, 6.65], "O14": [4.83, 4.44, 3.47], "O15": [9.85, 8.4, 3.86], "O17": [4.03, 3.15, 0.62], "O18": [0.2, 7.29, 10.19], "O19": [8.31, 9.08, 1.65], "O20": [2.41, 3.91, 6.16], "O21": [2.21, 10.5, 9.49], "O22": [5.35, 10.6, 3.22], "O23": [1.34, 1.71, 7.4], "O25": [2.09, 5.33, 3.92], "O26": [4.09, 1.63, 5.49], "O27": [5.04, 10.58, 8.86], "O28": [-0.13, 9.97, 6.07], "O29": [8.73, 3.12, 3.37], "O30": [5.72, 9.16, 0.62], "O32": [11.29, 0.91, 9.93], "O33": [4.24, 6.74, 5.49], "O34": [6.99, 7.4, 4.85], "O35": [10.46, 12.15, 2.76], "O37": [3.15, 10.02, 1.48], "O38": [2.33, 2.79, 2.92], "O39": [4.14, 0.31, 0.26], "O40": [1.94, 1.27, 10.24], "O41": [7.86, 3.16, 7.14], "O42": [1.55, 0.48, 1.88], "O43": [-0.27, 3.33, 5.49], "O45": [9.42, 1.49, 5.39], "O46": [8.8, 1.73, 10.15], "O47": [9.99, 10.75, 0.8], "O48": [9.11, 7.81, 10.15], "O50": [4.29, 7.08, 3.11], "O51": [7.69, 0.44, 7.74], "O52": [9.87, 5.66, 2.53], "O54": [10.81, 9.41, 8.78], "O57": [8.62, 1.25, 1.7], "O59": [6.27, 4.98, 5.64], "O60": [0.01, 10.24, 3.46], "O61": [10.06, 5.58, 8.97], "O62": [2.24, 8.91, 4.72], "O64": [4.84, 1.46, 2.89], "O65": [0.82, 0.84, 4.69], "O66": [9.62, 7.87, 6.71], "O67": [11.45, 2.3, 1.37], "O68": [6.61, 0.16, 0.77], "O69": [10.05, 11.61, 7.17], "O70": [7.08, 4.45, 9.24], "O73": [2.99, 11.32, 4.16], "O74": [10.71, 2.31, 7.85], "O75": [7.5, 9.92, 9.45], "Ta78": [7.29, 1.82, 0.23], "Ta79": [5.64, 6.1, 4.19], "Ta80": [9.94, 9.99, 2.65], "Ta81": [8.99, 1.71, 7.25], "Ta82": [6.56, 10.43, 7.79], "Ta84": [7.74, 7.8, 6.5], "Ta85": [4.09, 3.06, 2.48], "Ta86": [1.33, 10.54, 4.85], "Ta88": [4.98, 0.17, 4.54], "Ta90": [10.31, 0.94, 0.64], "Ta91": [0.7, 1.74, 2.99], "Ta96": [8.58, 1.1, 3.7], "Ta97": [3.28, 10.59, 8.04], "Ta98": [10.21, 9.73, 7.05], "Ta100": [4.99, 10.65, 1.41], "Ta101": [10.94, 8.46, 10.46], "Ta103": [6.28, 4.53, 7.48], "Ta104": [1.98, 11.13, 0.51], "Ni105": [11.49, 1.25, 6.11]}}, {"charge": "−2", "unpaired_electrons": 1, "carriers": "on or beside the defect", "formation_energy_in_r2scan_ev": 11.92, "correction_included_in_hse06_ev": 0.54, "bonds_of_the_added_Ni": "O at 1.78, O at 1.85, O at 1.86, O at 1.88, O at 2.09 Å", "atoms_with_most_spin": [{"atom": "Ni105", "spin": 0.87}, {"atom": "O65", "spin": 0.14, "from_the_added_atom_angstrom": 2.1, "bonds": "Ta at 1.96, Ni at 2.09, Ta at 2.22 Å"}], "other_minima": [{"uncorrected_energy_over_this_in_hse06_ev": 0.16, "unpaired_electrons": 1, "carriers": "some trapped elsewhere in the film"}, {"uncorrected_energy_over_this_in_hse06_ev": 0.16, "unpaired_electrons": 3, "carriers": "some trapped elsewhere in the film"}, {"uncorrected_energy_over_this_in_hse06_ev": 0.43, "unpaired_electrons": 3}], "unpaired_electrons_tried_in_either_method": [1, 3], "starts": {"HSE06": 4, "r²SCAN": 26}, "largest_force_ev_per_angstrom": 0.012, "relaxed_positions_of_atoms_that_moved_over_0.15_angstrom": {"O1": [6.85, 5.53, 2.91], "O2": [3.52, 0.78, 8.04], "O3": [10.97, 1.07, 3.89], "O4": [6.39, 8.8, 6.69], "O6": [0.31, 4.97, 7.46], "O7": [11.2, 5.58, 4.97], "O8": [5.69, 2.32, 10.02], "O9": [7.86, 6.64, 7.73], "O10": [4.79, 5.72, 8.04], "O11": [0.38, 4.02, 10.07], "O12": [8.98, 5.29, 0.51], "O13": [8.66, 9.58, 6.53], "O14": [4.59, 4.07, 3.37], "O15": [9.97, 8.96, 3.86], "O16": [7.24, 3.57, 1.31], "O17": [3.63, 2.94, 0.6], "O18": [0.22, 7.23, 10.4], "O19": [8.04, 8.74, 1.84], "O20": [2.62, 3.89, 6.25], "O21": [2.83, 10.16, 9.54], "O22": [5.34, 10.69, 3.36], "O23": [0.91, 1.76, 7.32], "O24": [1.66, 10.42, 7.08], "O26": [4.42, 1.83, 5.45], "O27": [5.26, 10.86, 8.15], "O28": [0.24, 9.03, 5.53], "O29": [9.04, 3.43, 3.32], "O30": [5.85, 9.65, 0.58], "O31": [2.42, 3.05, 8.75], "O32": [11.15, 0.68, 9.67], "O34": [6.9, 6.89, 4.92], "O35": [10.8, 11.25, 1.77], "O36": [7.0, 1.46, 3.94], "O38": [1.9, 2.6, 3.09], "O39": [4.25, 0.35, 0.0], "O41": [7.47, 2.97, 7.39], "O42": [2.0, 0.51, 1.57], "O43": [0.18, 3.14, 5.32], "O44": [6.41, 11.56, 5.92], "O45": [9.26, 1.71, 5.61], "O46": [8.64, 1.75, 9.96], "O47": [8.91, 10.64, 0.36], "O48": [9.11, 7.97, 10.08], "O49": [10.7, 8.64, 1.28], "O50": [4.19, 6.72, 3.17], "O51": [8.53, 0.14, 7.82], "O52": [9.63, 6.27, 3.0], "O53": [6.83, 7.18, 10.43], "O54": [10.91, 9.02, 8.34], "O56": [0.79, 7.46, 3.42], "O58": [0.57, 10.15, -0.13], "O59": [5.93, 4.58, 5.81], "O60": [0.82, 11.11, 3.72], "O61": [10.09, 5.66, 8.97], "O62": [2.68, 8.94, 4.46], "O63": [4.64, 2.95, 7.9], "O64": [4.47, 1.14, 2.81], "O65": [1.97, 0.93, 5.41], "O66": [9.83, 7.56, 5.88], "O67": [11.47, 1.82, 1.17], "O68": [6.59, 0.56, 1.12], "O69": [10.97, 11.19, 6.21], "O70": [7.09, 4.7, 9.2], "O71": [3.7, 8.51, 7.6], "O73": [3.73, 10.95, 5.65], "O74": [10.55, 2.55, 8.08], "O75": [7.36, 9.73, 9.15], "Ta76": [7.36, 8.92, 10.83], "Ta77": [8.46, 4.88, 2.31], "Ta79": [5.45, 5.67, 4.24], "Ta81": [8.94, 1.87, 7.44], "Ta82": [6.95, 10.46, 7.45], "Ta83": [0.53, 2.32, 9.1], "Ta84": [7.88, 7.69, 6.25], "Ta85": [3.63, 2.75, 2.46], "Ta86": [1.77, 10.45, 5.16], "Ta87": [8.31, 6.08, 9.66], "Ta88": [5.39, 0.38, 4.64], "Ta90": [10.12, 0.64, 0.3], "Ta91": [0.61, 1.13, 2.7], "Ta92": [2.93, 2.1, 6.65], "Ta93": [0.93, 4.76, 5.58], "Ta94": [3.32, 6.73, 7.42], "Ta96": [8.82, 1.44, 3.68], "Ta97": [3.42, 10.44, 7.84], "Ta98": [10.63, 9.43, 6.55], "Ta99": [3.79, 2.03, 9.69], "Ta100": [4.96, 10.97, 1.54], "Ta101": [10.98, 8.49, 10.32], "Ta102": [10.9, 7.21, 4.09], "Ta103": [5.96, 4.21, 7.65], "Ta104": [2.15, 11.05, 0.22], "Ni105": [11.74, 1.16, 5.58]}}, {"charge": "−3", "unpaired_electrons": 2, "carriers": "on or beside the defect", "lowest_of_the_charges_tried_at_fermi_levels": "above 2.25 eV and below 4.33 eV", "formation_energy_in_r2scan_ev": 13.64, "correction_included_in_hse06_ev": 0.88, "bonds_of_the_added_Ni": "O at 1.93, O at 2.04, O at 2.07, O at 2.08, O at 2.28 Å", "atoms_with_most_spin": [{"atom": "Ni105", "spin": 1.76}], "unpaired_electrons_tried_in_either_method": [0, 2], "starts": {"HSE06": 2, "r²SCAN": 23}, "largest_force_ev_per_angstrom": 0.022, "relaxed_positions_of_atoms_that_moved_over_0.15_angstrom": {"O3": [10.58, 1.78, 3.41], "O4": [6.24, 8.56, 7.32], "O5": [8.94, 11.06, 3.6], "O12": [8.85, 5.02, 0.38], "O13": [8.18, 9.81, 6.56], "O14": [4.72, 4.37, 3.47], "O15": [9.84, 8.29, 3.89], "O16": [7.12, 3.29, 1.14], "O17": [3.9, 3.1, 0.72], "O18": [0.2, 7.36, 10.15], "O19": [8.24, 8.91, 1.88], "O20": [2.6, 4.13, 6.44], "O21": [2.18, 10.45, 9.51], "O22": [5.34, 10.59, 3.22], "O24": [2.15, 10.87, 6.62], "O25": [2.09, 5.22, 4.04], "O26": [4.06, 1.68, 5.52], "O27": [5.03, 10.57, 8.83], "O28": [-0.11, 9.89, 6.08], "O29": [8.39, 3.21, 3.37], "O30": [5.9, 9.25, 0.58], "O32": [11.3, 0.58, 9.62], "O35": [10.87, 11.47, 2.0], "O36": [6.89, 0.94, 4.18], "O38": [1.95, 2.82, 2.94], "O40": [1.92, 1.23, 10.29], "O42": [1.81, 0.39, 1.98], "O43": [0.28, 3.23, 5.29], "O45": [9.2, 1.66, 5.5], "O46": [8.78, 1.54, 9.88], "O47": [9.58, 10.29, 0.42], "O48": [9.16, 7.87, 10.07], "O49": [10.73, 8.07, 1.48], "O51": [7.63, 0.46, 7.63], "O52": [9.84, 5.59, 2.61], "O53": [6.95, 7.18, 10.44], "O54": [10.83, 9.47, 8.73], "O56": [1.09, 7.29, 2.94], "O57": [8.83, 1.22, 1.55], "O58": [0.51, 10.05, 0.46], "O60": [0.06, 9.93, 3.5], "O61": [10.05, 5.6, 8.98], "O62": [2.35, 8.87, 4.65], "O64": [4.64, 1.51, 2.93], "O65": [0.78, 0.61, 4.59], "O66": [9.61, 7.89, 6.73], "O67": [11.5, 1.93, 0.96], "O68": [6.64, 0.2, 0.87], "O69": [10.07, 11.66, 7.03], "O70": [7.0, 4.59, 9.31], "O74": [10.76, 2.34, 7.86], "O75": [7.52, 10.02, 9.36], "Ta76": [7.61, 8.9, 10.91], "Ta78": [7.39, 1.76, 0.17], "Ta79": [5.59, 6.01, 4.21], "Ta80": [9.91, 9.8, 2.56], "Ta81": [8.98, 1.74, 7.36], "Ta82": [6.54, 10.44, 7.73], "Ta84": [7.74, 7.81, 6.44], "Ta85": [3.77, 3.04, 2.58], "Ta86": [1.32, 10.46, 4.81], "Ta87": [8.26, 5.98, 9.64], "Ta90": [10.33, 0.59, 0.32], "Ta91": [0.47, 1.56, 2.91], "Ta96": [8.68, 1.27, 3.68], "Ta97": [3.25, 10.56, 8.06], "Ta98": [10.2, 9.77, 7.01], "Ta100": [5.03, 10.62, 1.41], "Ta101": [10.96, 8.56, 10.44], "Ta102": [10.97, 6.97, 3.2], "Ta103": [6.29, 4.54, 7.52], "Ta104": [2.04, 11.1, 0.58], "Ni105": [11.54, 1.32, 5.98]}}, {"charge": "−4", "unpaired_electrons": 1, "carriers": "on or beside the defect", "lowest_of_the_charges_tried_at_fermi_levels": "above 4.33 eV", "formation_energy_in_r2scan_ev": 16.87, "correction_included_in_hse06_ev": 1.27, "bonds_of_the_added_Ni": "O at 1.90, O at 1.93, O at 1.96 Å", "atoms_with_most_spin": [{"atom": "Ni105", "spin": 1.0}], "other_minima": [{"uncorrected_energy_over_this_in_hse06_ev": 0.21, "unpaired_electrons": 1}, {"uncorrected_energy_over_this_in_hse06_ev": 0.58, "unpaired_electrons": 1, "carriers": "some trapped elsewhere in the film"}, {"uncorrected_energy_over_this_in_hse06_ev": 0.63, "unpaired_electrons": 3, "carriers": "some trapped elsewhere in the film"}], "unpaired_electrons_tried_in_either_method": [1, 3], "starts": {"HSE06": 4, "r²SCAN": 20}, "largest_force_ev_per_angstrom": 0.033, "relaxed_positions_of_atoms_that_moved_over_0.15_angstrom": {"O3": [10.61, 1.88, 3.26], "O4": [6.19, 8.58, 7.33], "O5": [8.98, 11.02, 3.61], "O7": [11.41, 5.81, 4.66], "O8": [5.78, 1.97, 9.87], "O9": [7.71, 6.34, 7.6], "O10": [4.93, 5.82, 7.82], "O11": [0.59, 4.09, 9.96], "O12": [8.87, 5.0, 0.37], "O13": [8.1, 9.85, 6.57], "O14": [4.76, 4.45, 3.45], "O15": [9.88, 8.23, 3.87], "O16": [7.14, 3.26, 1.13], "O17": [4.0, 3.11, 0.8], "O18": [0.28, 7.32, 10.19], "O19": [8.25, 8.84, 1.91], "O20": [2.7, 4.25, 6.49], "O21": [2.19, 10.52, 9.42], "O22": [5.28, 10.6, 3.24], "O23": [1.39, 2.14, 7.82], "O24": [2.03, 11.07, 6.61], "O25": [2.17, 5.21, 4.04], "O26": [4.06, 1.67, 5.58], "O27": [4.98, 10.58, 8.88], "O28": [-0.24, 10.14, 6.03], "O29": [8.36, 3.18, 3.39], "O30": [5.91, 9.19, 0.62], "O31": [3.37, 3.38, 8.98], "O32": [11.26, 0.28, 9.61], "O33": [4.28, 6.72, 5.46], "O34": [6.95, 7.47, 4.76], "O35": [10.84, 11.46, 1.96], "O36": [6.91, 0.88, 4.19], "O37": [3.19, 9.83, 1.37], "O38": [1.88, 2.91, 2.76], "O39": [4.21, 0.22, 0.33], "O40": [1.98, 1.35, 10.29], "O41": [7.96, 3.24, 7.23], "O42": [1.79, 0.38, 1.86], "O43": [0.47, 3.17, 5.31], "O44": [5.07, 11.0, 6.3], "O45": [9.27, 1.59, 5.48], "O46": [8.69, 1.33, 9.9], "O47": [9.55, 10.18, 0.42], "O48": [9.18, 7.86, 10.06], "O49": [10.74, 8.01, 1.47], "O50": [4.25, 7.06, 3.07], "O51": [7.47, 0.53, 7.58], "O52": [9.88, 5.5, 2.59], "O53": [6.97, 7.14, 10.44], "O54": [10.87, 9.35, 8.69], "O56": [1.1, 7.26, 2.92], "O57": [8.84, 1.16, 1.57], "O58": [0.55, 10.0, 0.42], "O59": [6.39, 5.03, 5.54], "O60": [0.05, 9.92, 3.46], "O61": [10.12, 5.6, 9.0], "O62": [2.29, 8.87, 4.67], "O63": [5.2, 3.18, 7.28], "O64": [4.58, 1.58, 3.03], "O65": [0.92, 0.63, 4.34], "O66": [9.58, 7.97, 6.66], "O67": [11.51, 1.86, 0.62], "O68": [6.62, 0.15, 0.96], "O69": [9.79, 11.63, 7.35], "O70": [7.06, 4.59, 9.25], "O74": [10.54, 2.38, 8.26], "O75": [7.49, 10.01, 9.38], "Ta76": [7.6, 8.86, 10.93], "Ta78": [7.37, 1.67, 0.22], "Ta79": [5.63, 6.1, 4.15], "Ta80": [9.92, 9.75, 2.57], "Ta81": [8.99, 1.65, 7.33], "Ta82": [6.5, 10.47, 7.79], "Ta83": [0.36, 2.22, 9.4], "Ta84": [7.69, 7.87, 6.43], "Ta85": [3.75, 3.12, 2.62], "Ta86": [1.3, 10.47, 4.78], "Ta87": [8.31, 5.96, 9.62], "Ta88": [4.95, 0.25, 4.59], "Ta90": [10.24, 0.43, 0.27], "Ta91": [0.45, 1.6, 2.75], "Ta92": [3.34, 2.61, 7.1], "Ta93": [0.99, 4.86, 5.55], "Ta96": [8.69, 1.25, 3.71], "Ta97": [3.25, 10.62, 7.96], "Ta98": [10.13, 9.82, 7.05], "Ta100": [4.99, 10.56, 1.44], "Ta101": [11.0, 8.5, 10.44], "Ta102": [10.99, 6.89, 3.18], "Ta103": [6.42, 4.53, 7.41], "Ta104": [2.07, 11.1, 0.5], "Ni105": [12.86, 1.21, 5.91]}}]}